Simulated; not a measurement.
{"formula": "MgZrIrAl", "space_group": "F-43m", "property": "large polarons", "method": {"name": "r²SCAN, by Fröhlich's model and Feynman's solution of it, from the band masses, the Born charges and the vibrations at Γ", "program": "dft", "known_error": "In our tests on six simple semiconductors and halides, the electrons' coupling lay within 20% of the value that follows from measurements in five (listed by Devreese, arXiv:cond-mat/0004497) and was half of it in CuCl (whose measured phonon we took from memory), and holes, edges of d or f bands and compounds of Pb, Bi or Po weren't tested."}, "notes": ["Spin–orbit coupling is left out. Where an edge is made of the levels of Ir, other than s levels, it can change that carrier's mass severalfold, and the other values change with the mass.", "Masses are in electron masses, at the polar phonons' energy from each band edge, and α is the Fröhlich coupling. The model leaves out short-range forces, which can trap a carrier whatever its α.", "The remaining notes are on the crystal's structure and ground state.", "In an intermetallic compound, boride, carbide or silicide of a transition metal, the gap in r²SCAN can be too wide as well as too narrow."], "caution": "Some of these results are doubtful; see the notes after them.", "values": {"electron_frohlich_coupling": 0.737, "electron_polaron_binding_meV": 20, "electron_polaron_mass_m_e": 1.4, "hole_frohlich_coupling": 0.553, "hole_polaron_binding_meV": 15, "hole_polaron_mass_m_e": 0.85, "mean_longitudinal_polar_phonon_meV": 27}, "structure": {"cell": {"a": 6.422}, "sites": [["Mg", "4a", 0, 0, 0], ["Zr", "4c", 0.25, 0.25, 0.25], ["Ir", "4b", 0.5, 0.5, 0.5], ["Al", "4d", 0.75, 0.75, 0.75]], "relaxed_in": "r²SCAN", "starting_structure": "a calculated one from the Open Quantum Materials Database"}, "ground_state": {"method": "r²SCAN", "program": "dft", "energy_above_hull_meV_per_atom": 53, "magnetic_order": "none"}, "notes_on_the_results": {"notes": ["ε∞ is 17.48 and ε₀ is 35.5, and 1/ε∞ − 1/ε₀, as a mean over directions, is 0.0291. The longitudinal polar modes that screen most lie between 26 and 32 meV.", "Electrons, at X: the conductivity mass is 1.3, and α uses ⟨√m⟩² = 1.3. Summed over the polar modes, α is 0.74, and with a mean phonon of 27 meV the length √(ħ/2mω) is 10.6 Å. The polaron is bound by 20.1 meV, and its mass is 1.4.", "Holes, at L: the conductivity mass is 0.77, and α uses ⟨√m⟩² = 0.71, over 2 bands. Summed over the polar modes, α is 0.55, and with a mean phonon of 27 meV the length √(ħ/2mω) is 14.1 Å. The polaron is bound by 15.0 meV, and its mass is 0.85. By direction and band, the masses run from about 0.34 to 1.1 or more, so one mass stands for them only roughly.", "With so narrow a calculated gap, ε∞ and a light band's mass can be far off, and the polarons' values with them."]}, "run_times": {"this_property": ["r²SCAN DFPT Γ-point phonons, permittivity and Born charges with their ground state (4 atoms, 6×6×6 k-mesh, further k-points of its own for the field's response): 13 s on 4 vCPUs (AMD EPYC).", "r²SCAN single point with band energies, 2 runs (4 atoms, 5×5×5 k-mesh): 4 s (bands at 35 k-points) and 9 s (bands at 56 k-points) on 4 vCPUs.", "Together these used 1.7 vCPU-minutes."]}}